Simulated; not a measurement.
{"series": "Hyperfine couplings: added H atoms in amorphous In–Ga–Zn oxide (In:Ga:Zn = 10:1:1)", "what_changes": "the site", "about": "These values are gathered from the members' own records, and the series may have further members that aren't given here. A pair of members is compared in the methods that have both. The methods disagree on it if two put it in opposite orders, each by more than any stated margin, and it's otherwise too close to tell if one is within that margin. Signs are counted likewise. A percentage is null where the mean size is within the margin. Agreement between methods doesn't show that they're right.", "quantities": [{"quantity": "the standard deviation of the whole ESR pattern at charge 0 (with a neutral H atom or a hole on O), in mT", "methods_and_checks": ["Plane-wave PAW DFT in VASP 6.6.1, with the potentials In_d, Ga_d_GW, Zn, O and H, at 450 eV, in a periodic amorphous cell of about 72 metal atoms, made self-consistent at the one k-point (¼, ¼, ¼). Each run begins with a rough one in PBEsol, which in a charged cell gives a BRMIX warning, as it starts from neutral atoms. Every run is a single point at a structure that r²SCAN relaxed in our DFT code, in a cell that a learned potential had quenched. A defect's structure is a minimum from a search about one site. It needn't be the lowest there, nor its charge the stable one. The cell has one defect for about 100 O, and a uniform background cancels any charge. Its O are matched to the perfect film's by the least movement, which also names any vacant site, and a distance from the defect is from the nearest of that site and its H. r²SCAN and LAK are meta-GGAs, and HSE06 is a screened hybrid. A hyperfine coupling, as ESR or ENDOR sees it, is between the cell's one unpaired electron and a nucleus, with the atoms at rest, scalar relativity and no spin–orbit coupling. It has an isotropic (Fermi contact) part and a dipolar one, and its principal values include both. The core's polarisation is included for O, and left out for the metals. The nuclear g-factors are 5.586 for ¹H, −0.758 for ¹⁷O, 1.231 for ¹¹⁵In, 1.344 for ⁶⁹Ga and 0.350 for ⁶⁷Zn, from PySCF's table. An atom's spin is that within its own sphere, so the atoms' spins add up to less than one, and H's small sphere holds only about 37% of a neutral H atom's. The spread is the share of the atoms over which the spin lies, by the participation ratio of their spins' sizes. The pattern's standard deviation is that in field of all the ESR lines together, resolved splittings included, from the couplings of all the cell's In, Ga and H, taken as those isotopes, over all directions, at a g of 2 and in a much greater field. It isn't one line's width, and where one nucleus gives most of it, ESR may see separate lines. In, Ga and Zn count as bonded to O within 2.65, 2.35 and 2.5 Å, and to H within 2.45, 2.2 and 2.25, and H to O within 1.3. Such a form is almost never the stable one, and many sites have none. Of about 2,100, 99% lay over the mean of the two neighbouring charges in HSE06, and a neutral H atom by 1.7 to 3.2 eV. In eight small radicals in r²SCAN, each element's largest principal values were on average within 3% of those of PySCF with all electrons. In another, whose spin lies in a p orbital of O, r²SCAN's isotropic part there was 50% too large, and HSE06's 4%. At a Zn with spin in its d shell, the core's term that is left out can exceed the isotropic coupling. In six defects' cells in r²SCAN, four k-points moved the largest isotropic coupling by at most 3%, though in three the gap closed, so a larger cell, which wasn't tried, might not hold the electron so. LAK's and HSE06's values are at r²SCAN's structure, and would differ at their own. No second code has repeated a film. Against the largest principal values at ten nuclei, of interstitial Zn in ZnSe, H in CaF₂, muonium in MgO and the radicals ZnH, GaO and InO, HSE06's median miss was 5%, with eight within 30%, which passes our bars of 15% and three quarters. r²SCAN's was 5%, and LAK's 6%. But the only Ga and In among them, in GaO and InO, were 46 and 68% too small in HSE06, 30 and 44% in r²SCAN, and 10 and 12% in LAK. We found no measured coupling of a vacancy, or in a film."], "members": [{"member": "cell 5, site 95"}, {"member": "cell 7, site 153", "note": "Its form relaxes to another structure in HSE06, and ionises.", "r²SCAN": 20.5, "LAK": 20.3, "HSE06": 25.3}]}, {"quantity": "¹H's isotropic coupling at an H that isn't a hydroxyl's at charge 0 (with a neutral H atom or a hole on O), in MHz", "methods_and_checks": ["Plane-wave PAW DFT in VASP 6.6.1, with the potentials In_d, Ga_d_GW, Zn, O and H, at 450 eV, in a periodic amorphous cell of about 72 metal atoms, made self-consistent at the one k-point (¼, ¼, ¼). Each run begins with a rough one in PBEsol, which in a charged cell gives a BRMIX warning, as it starts from neutral atoms. Every run is a single point at a structure that r²SCAN relaxed in our DFT code, in a cell that a learned potential had quenched. A defect's structure is a minimum from a search about one site. It needn't be the lowest there, nor its charge the stable one. The cell has one defect for about 100 O, and a uniform background cancels any charge. Its O are matched to the perfect film's by the least movement, which also names any vacant site, and a distance from the defect is from the nearest of that site and its H. r²SCAN and LAK are meta-GGAs, and HSE06 is a screened hybrid. A hyperfine coupling, as ESR or ENDOR sees it, is between the cell's one unpaired electron and a nucleus, with the atoms at rest, scalar relativity and no spin–orbit coupling. It has an isotropic (Fermi contact) part and a dipolar one, and its principal values include both. The core's polarisation is included for O, and left out for the metals. The nuclear g-factors are 5.586 for ¹H, −0.758 for ¹⁷O, 1.231 for ¹¹⁵In, 1.344 for ⁶⁹Ga and 0.350 for ⁶⁷Zn, from PySCF's table. An atom's spin is that within its own sphere, so the atoms' spins add up to less than one, and H's small sphere holds only about 37% of a neutral H atom's. The spread is the share of the atoms over which the spin lies, by the participation ratio of their spins' sizes. The pattern's standard deviation is that in field of all the ESR lines together, resolved splittings included, from the couplings of all the cell's In, Ga and H, taken as those isotopes, over all directions, at a g of 2 and in a much greater field. It isn't one line's width, and where one nucleus gives most of it, ESR may see separate lines. In, Ga and Zn count as bonded to O within 2.65, 2.35 and 2.5 Å, and to H within 2.45, 2.2 and 2.25, and H to O within 1.3. Such a form is almost never the stable one, and many sites have none. Of about 2,100, 99% lay over the mean of the two neighbouring charges in HSE06, and a neutral H atom by 1.7 to 3.2 eV. In eight small radicals in r²SCAN, each element's largest principal values were on average within 3% of those of PySCF with all electrons. In another, whose spin lies in a p orbital of O, r²SCAN's isotropic part there was 50% too large, and HSE06's 4%. At a Zn with spin in its d shell, the core's term that is left out can exceed the isotropic coupling. In six defects' cells in r²SCAN, four k-points moved the largest isotropic coupling by at most 3%, though in three the gap closed, so a larger cell, which wasn't tried, might not hold the electron so. LAK's and HSE06's values are at r²SCAN's structure, and would differ at their own. No second code has repeated a film. Against the largest principal values at ten nuclei, of interstitial Zn in ZnSe, H in CaF₂, muonium in MgO and the radicals ZnH, GaO and InO, HSE06's median miss was 5%, with eight within 30%, which passes our bars of 15% and three quarters. r²SCAN's was 5%, and LAK's 6%. But the only Ga and In among them, in GaO and InO, were 46 and 68% too small in HSE06, 30 and 44% in r²SCAN, and 10 and 12% in LAK. We found no measured coupling of a vacancy, or in a film."], "members": [{"note": "Its form relaxes to another structure in HSE06, and ionises.", "r²SCAN": 789.0, "LAK": 782.0, "HSE06": 885.0}]}, {"quantity": "⁶⁷Zn's isotropic coupling at the metal with the most spin at charge 0 (with a neutral H atom or a hole on O), in MHz", "methods_and_checks": ["Plane-wave PAW DFT in VASP 6.6.1, with the potentials In_d, Ga_d_GW, Zn, O and H, at 450 eV, in a periodic amorphous cell of about 72 metal atoms, made self-consistent at the one k-point (¼, ¼, ¼). Each run begins with a rough one in PBEsol, which in a charged cell gives a BRMIX warning, as it starts from neutral atoms. Every run is a single point at a structure that r²SCAN relaxed in our DFT code, in a cell that a learned potential had quenched. A defect's structure is a minimum from a search about one site. It needn't be the lowest there, nor its charge the stable one. The cell has one defect for about 100 O, and a uniform background cancels any charge. Its O are matched to the perfect film's by the least movement, which also names any vacant site, and a distance from the defect is from the nearest of that site and its H. r²SCAN and LAK are meta-GGAs, and HSE06 is a screened hybrid. A hyperfine coupling, as ESR or ENDOR sees it, is between the cell's one unpaired electron and a nucleus, with the atoms at rest, scalar relativity and no spin–orbit coupling. It has an isotropic (Fermi contact) part and a dipolar one, and its principal values include both. The core's polarisation is included for O, and left out for the metals. The nuclear g-factors are 5.586 for ¹H, −0.758 for ¹⁷O, 1.231 for ¹¹⁵In, 1.344 for ⁶⁹Ga and 0.350 for ⁶⁷Zn, from PySCF's table. An atom's spin is that within its own sphere, so the atoms' spins add up to less than one, and H's small sphere holds only about 37% of a neutral H atom's. The spread is the share of the atoms over which the spin lies, by the participation ratio of their spins' sizes. The pattern's standard deviation is that in field of all the ESR lines together, resolved splittings included, from the couplings of all the cell's In, Ga and H, taken as those isotopes, over all directions, at a g of 2 and in a much greater field. It isn't one line's width, and where one nucleus gives most of it, ESR may see separate lines. In, Ga and Zn count as bonded to O within 2.65, 2.35 and 2.5 Å, and to H within 2.45, 2.2 and 2.25, and H to O within 1.3. Such a form is almost never the stable one, and many sites have none. Of about 2,100, 99% lay over the mean of the two neighbouring charges in HSE06, and a neutral H atom by 1.7 to 3.2 eV. In eight small radicals in r²SCAN, each element's largest principal values were on average within 3% of those of PySCF with all electrons. In another, whose spin lies in a p orbital of O, r²SCAN's isotropic part there was 50% too large, and HSE06's 4%. At a Zn with spin in its d shell, the core's term that is left out can exceed the isotropic coupling. In six defects' cells in r²SCAN, four k-points moved the largest isotropic coupling by at most 3%, though in three the gap closed, so a larger cell, which wasn't tried, might not hold the electron so. LAK's and HSE06's values are at r²SCAN's structure, and would differ at their own. No second code has repeated a film. Against the largest principal values at ten nuclei, of interstitial Zn in ZnSe, H in CaF₂, muonium in MgO and the radicals ZnH, GaO and InO, HSE06's median miss was 5%, with eight within 30%, which passes our bars of 15% and three quarters. r²SCAN's was 5%, and LAK's 6%. But the only Ga and In among them, in GaO and InO, were 46 and 68% too small in HSE06, 30 and 44% in r²SCAN, and 10 and 12% in LAK. We found no measured coupling of a vacancy, or in a film."], "members": [{"member": "cell 5, site 95, Zn 66 (5 O and 1 H)"}, {"member": "cell 7, site 153, Zn 69 (4 O and 1 H)", "note": "Its form relaxes to another structure in HSE06, and ionises.", "r²SCAN": -38.0, "LAK": -40.0, "HSE06": -37.0}]}]}